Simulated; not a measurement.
{"formula": "C2H10F4MoN2O2", "space_group": "P-1", "property": "relaxed structure and formation energy", "method": {"name": "r²SCAN+U+rVV10 (U = 2.7 eV on Mo)", "program": "our DFT code", "known_error": "On molecular and organic crystals with hydrogen in our tests, none with a Hubbard U, it put 14 formation energies 0.1 eV per atom below their measured enthalpies, and made volumes 5% too small, on average. Its competing phases and elements may have used any of our builds. Put on one zero, their energies agreed within 0.13 meV per atom in nine of ten, but about one magnetic run in fifty ended in another state."}, "notes": ["The hull is built from a list of measured and predicted phases of these elements, in the same method. Most of those were relaxed by a learned potential and then loosely by DFT, which in a few left the potential's cell as it was.", "The energies of the metals with a U, and of O₂, F₂ and Cl₂, each have a shift that is fitted to measured formation enthalpies.", "In our tests on fluorides of Cr and Co, the method favoured the metal's higher valence by about 0.2 eV per metal atom, which bears on the energy above the hull.", "The formation energy leaves out zero-point energy, which matters with so much hydrogen, and in our tests those of compounds rich in N–H bonds lay 0.06 to 0.19 eV per atom below their measured enthalpies.", "An organic compound can lie far above the hull and still keep, since its bonds change only over high barriers.", "The groups are judged by their atoms' distances, and leave out bonds to metals.", "A label such as N1 counts that element's sites, in the structure's order.", "Our list of phases has no other structure of this formula, so none was compared.", "In r²SCAN+U, our DFT code puts Mo₂O₃, of which our lists have no measured sample, 0.2 eV per Mo below a mixture of Mo and MoO₂, with the metal at its fitted energy. VASP, whose U acts on other orbitals, puts it 0.1 eV above. So the energy of a reaction in which trivalent Mo changes its valence is unsure by a few tenths of an eV per Mo, which can bear on the energy above the hull. The U also works against Mo–Mo bonds, and removes the pairs of MoO₂'s measured structure.", "In our tests on oxides, the gap in r²SCAN with a U missed measured ones by 0.5 eV on average, and was about as often too wide as too narrow."], "values": {"formation_energy_eV_per_atom": -1.096, "energy_above_hull_meV_per_atom": 95, "band_gap_eV": 4.32, "gap_is_direct": true, "least_direct_gap_eV": 4.32, "density_g_per_cm3": 2.41, "volume_Å3_per_atom": 8.72, "magnetic_order": "none", "covalent_groups_of_non_metals_per_formula_unit": {"C2H10N2": 1}, "dimensions_of_bonding": 0, "is_polar": false, "nearest_neighbours_Å": {"N–H": 1.03, "H–C": 1.09, "H–F": 1.65, "Mo–O": 1.7, "Mo–F": 1.91}, "neighbours": {"N1 and N2": "3 H at 1.03 to 1.04 Å and 1 C at 1.49 Å", "H1, H3, H8 and H10": "1 C at 1.09 Å", "H2, H4 and H9": "1 N at 1.03 to 1.04 Å, facing 1 F at 1.65 to 1.75 Å (N–H···F 161 to 171°)", "H5 and H6": "1 N at 1.03 Å, facing 1 F at 1.76 to 1.86 Å (N–H···F 154 to 167°)", "H7": "1 N at 1.03 Å, facing 1 O at 1.79 Å (N–H···O 153°)", "Mo": "2 O at 1.70 and 1.72 Å (105° apart) and 4 F at 1.91 to 2.11 Å [MoO₂F₄ octahedron, uneven bonds, angles 75 to 105°]", "C1 and C2": "2 H at 1.09 Å (108 to 110° apart), 1 N at 1.49 Å and 1 C at 1.51 Å (N–C–C 112 to 113°)", "O1 and O2": "1 Mo at 1.70 to 1.72 Å", "F1": "1 H at 1.65 Å (bonded to another atom) and 1 Mo at 2.10 Å", "F2": "1 H at 1.86 Å (bonded to another atom) and 1 Mo at 1.94 Å", "F3": "2 H at 1.75 and 1.76 Å (bonded to other atoms) and 1 Mo at 2.11 Å", "F4": "1 Mo at 1.91 Å"}, "lowest_mixture_of_other_formulas": [{"formula": "NH4HF2", "space_group": "Pmna", "share_of_atoms": 0.762, "formation_energy_eV_per_atom": -1.176, "structure_is_from": "the Materials Project"}, {"formula": "MoO2", "space_group": "P4_2/mnm", "share_of_atoms": 0.143, "formation_energy_eV_per_atom": -2.067, "structure_is_from": "the Materials Project"}, {"formula": "C", "share_of_atoms": 0.095}], "energy_above_that_mixture_meV_per_atom": 95}, "measured": ["Measured at 100 K: a = 5.895 Å, b = 7.751 Å, c = 8.560 Å, α = 94.85°, β = 91.50° and γ = 99.42° (Gautier et al., Inorganic Chemistry, 2015; COD 4342215). The relaxed volume is 4.6% smaller. In the measured cell, the relaxed fractional coordinates put every atom but H within 0.16 Å of its measured place, and every H within 0.26 Å. A measured place of H is often rough, above all where it was found with X-rays, which hardly see H and put it too near the atom that it is bonded to.", "Measured: volume 9.15 Å³/atom (100 K, diffraction)."], "structure": {"cell": {"a": 5.76, "b": 7.662, "c": 8.447, "alpha": 95.13, "beta": 90.33, "gamma": 99.22}, "sites": [["N", "2i", 0.1105, 0.2521, 0.3543], ["N", "2i", 0.2331, 0.5832, 0.8313], ["H", "2i", 0.0234, 0.8844, 0.8622], ["H", "2i", 0.0518, 0.3065, 0.461], ["H", "2i", 0.1475, 0.9732, 0.6902], ["H", "2i", 0.1242, 0.4879, 0.7589], ["H", "2i", 0.1524, 0.6067, 0.9371], ["H", "2i", 0.1991, 0.3539, 0.2948], ["H", "2i", 0.2242, 0.1667, 0.3792], ["H", "2i", 0.3579, 0.7162, 0.6355], ["H", "2i", 0.3867, 0.5357, 0.8551], ["H", "2i", 0.4336, 0.8354, 0.8248], ["Mo", "2i", 0.3484, 0.7616, 0.2527], ["C", "2i", 0.0888, 0.8505, 0.7444], ["C", "2i", 0.2939, 0.7509, 0.7535], ["O", "2i", 0.3166, 0.9532, 0.366], ["O", "2i", 0.4542, 0.1714, 0.887], ["F", "2i", 0.0847, 0.6188, 0.3819], ["F", "2i", 0.0777, 0.7491, 0.1128], ["F", "2i", 0.3202, 0.4965, 0.1536], ["F", "2i", 0.4442, 0.3233, 0.606]], "relaxed_in": "r²SCAN+U+rVV10 (U = 2.7 eV on Mo)", "before_relaxation": {"source": "a measured one from the Crystallography Open Database", "space_group": "P-1", "cell": {"a": 5.895, "b": 7.751, "c": 8.56, "alpha": 94.85, "beta": 91.5, "gamma": 99.42}, "sites": [["N", "2i", 0.1095, 0.2632, 0.3578], ["N", "2i", 0.2365, 0.5753, 0.8305], ["H", "2i", 0.026, 0.8569, 0.8521], ["H", "2i", 0.0518, 0.3066, 0.4449], ["H", "2i", 0.1304, 0.9518, 0.7092], ["H", "2i", 0.137, 0.4985, 0.769], ["H", "2i", 0.1762, 0.5941, 0.9234], ["H", "2i", 0.1839, 0.3508, 0.3086], ["H", "2i", 0.2066, 0.1922, 0.3827], ["H", "2i", 0.3381, 0.7203, 0.6511], ["H", "2i", 0.3663, 0.5325, 0.8435], ["H", "2i", 0.4117, 0.8205, 0.816], ["Mo", "2i", 0.3466, 0.7657, 0.2549], ["C", "2i", 0.082, 0.8379, 0.7475], ["C", "2i", 0.2868, 0.7439, 0.7564], ["O", "2i", 0.3125, 0.9574, 0.3577], ["O", "2i", 0.4542, 0.1687, 0.8757], ["F", "2i", 0.0856, 0.6267, 0.3796], ["F", "2i", 0.0881, 0.7483, 0.1068], ["F", "2i", 0.3267, 0.5034, 0.1625], ["F", "2i", 0.453, 0.3097, 0.5951]]}}, "notes_on_the_results": {"notes": ["DFT reaches this structure both by itself and after a learned potential has taken the relaxation's first steps. No distortion of lower symmetry was looked for, except any that an order of spins or orbitals brings, so the crystal may be unstable against one.", "The strongest bonds, judged by their lengths, form separate C₂H₁₀N₂ and MoO₂F₄ groups, and the shortest contact between those is H–F at 1.65 Å. Between atoms other than H it is N–F at 2.68 Å.", "The formation energy is relative to N₂ molecules, H₂ molecules, Mo's fitted energy, graphite, O₂'s fitted energy and F₂'s fitted energy.", "The relaxed crystal is itself among the listed phases, and the Materials Project or the COD lists a sample in its space group.", "No moments survive from a start with parallel spins.", "Occupations of the d shells' natural orbitals, out of 1 for each spin, with U = 2.7 eV on Mo: Mo, 0.42, 0.41, 0.38, 0.35, 0.33 in both spins.", "The band gap is direct, at the zone-boundary point k = (0.5, 0, −0.5). The conduction bands are as low at the zone-boundary point k = (0.5, −0.5, 0.5), to within 0.01 eV. Here k is in the reciprocal axes of the conventional cell."]}, "run_times": {"relaxation_and_ground_state": ["The learned potential PET-MAD, first guess at the structure, which DFT may not use (42 atoms): 23 s on 4 vCPUs (AMD EPYC).", "Our DFT code, r²SCAN+U+rVV10 single point, 2 runs (42 atoms, 24 k-points, spin-polarised): 10 to 12 s each on 16 vCPUs (Intel Xeon).", "Our DFT code, r²SCAN+U+rVV10 relaxation, 4 runs (42 atoms): from 12 s (24 k-points, 11 steps) to 46 s (112 k-points, 2 steps) on 16 vCPUs, summing to 1.8 min.", "Our DFT code, r²SCAN+U+rVV10 single point with band energies, 2 runs (42 atoms, 112 k-points): 11 s (bands at 68 k-points) and 34 s (bands at 114 k-points) on 16 vCPUs.", "Together these used 48 vCPU-minutes."]}}